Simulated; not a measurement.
{"title": "The residual resistivity of Mo3Si (A15) with Si on sites of Mo, 3.1 for each 100 of all its sites, which is 4% of its Mo sites", "composition, at.%": {"Si": 28.1, "Mo": 71.9}, "the perfect crystal": "Mo3Si (A15), Pm-3n (223)", "series": ["The residual resistivity of Mo3Si (A15) with Si on sites of Mo", "The residual resistivity of Mo3Si (A15) with defects, about 3 for each 100 of all the crystal's sites", "The residual resistivity of silicides with Si on sites of the other element, about 3 for each 100 of all the crystal's sites"], "method": "The Kubo–Greenwood formula, summed by our own script on the levels and velocities of plane-wave PAW DFT in VASP 6.6.1, in r²SCAN, PBEsol and LDA, all on structures that PBEsol relaxed at 400 eV on 2×2×2 k-points. Each method has one self-consistent run on each cell, on 8 other inequivalent k-points, at 400 eV, with a Gaussian smearing of 0.1 eV and the PBE PAW datasets Si and Mo. The runs have no spin, and no moments were tried. A periodic cell conducts perfectly by itself, so each one's conductivity, as a mean over directions, was summed with an added scattering rate η of 0.1 to 0.5 eV (a Lorentzian's half width), and fitted to 1/(ρ + aη) + cη. The result is the cells' mean ρ, and the extrapolation is our own. The atoms are at rest, so it leaves out phonons, as well as grain boundaries, surfaces, spin–orbit coupling and localisation beyond the cell.", "structures found by": "Three supercells of different shapes each had 48 Si and 144 Mo sites. In each, 6 random Mo atoms were replaced by Si. Each cell was shaken and relaxed on the learned potential PET-MAD, and PBEsol then relaxed its atoms and its cell. The disorder is frozen in, and wasn't annealed. We didn't calculate whether the crystal would hold so much, or would hold it in this form, so a real film may instead have other defects, clusters or a second phase.", "our tests": "We compared about 680 of our results with about 3 defects for each 100 sites, in PBEsol, with the dilute limit by another method and program, which they needn't match exactly. In hosts with ample carriers, about 530 defects with no spin gave a median of 0.99 times that limit, with four fifths between 0.78 and 1.22 times, and all between 0.3 and 2.5. Another 70 weak scatterers, whose limit is under 5 µΩ·cm, gave 0.8 to 2.3 times, and 34 that were run with spin 0.2 to 1.9. In semimetals and other hosts with few carriers, 46 gave 0.1 to 3.3 times. That leaves out the cases that we call unresolved and ten whose guests lay in another place, and no larger amount was compared. The functionals share these errors, so their spread is no bound on them.", "lab check": "This method narrowly passed its lab check on crystals. r²SCAN (or PBEsol, for three with moments) was off by a factor of 1.32 on average, where our limit for passing is 1.35, against the measured residual resistivities of 21 crystals with 2 to 26% of vacancies or solutes. It gave 0.6 to 1.3 times the measured value, but 3.5 times for one nitride whose perfect crystal is unstable. It put in the right order all ten pairs that differ only in amount, and whose measured values differ by over 20%. None had interstitials or exchanged atoms, and none was of NiAl, TiN, Ru, Mo, Rh or Ir.", "results": {"r²SCAN": {"the residual resistivity, in µΩ·cm": 43.5, "the same from each cell alone, µΩ·cm": [42.3, 43.9, 44.2], "the same from η of 0.2 to 0.6 eV, µΩ·cm": 46.9, "the same for the perfect crystal, which should give zero, µΩ·cm": 2.9, "states at the Fermi level, per eV and atom": 0.47, "the perfect crystal's states there": 0.41}, "PBEsol": {"the residual resistivity, in µΩ·cm": 44.8, "the same from each cell alone, µΩ·cm": [42.9, 44.5, 46.9], "the same from η of 0.2 to 0.6 eV, µΩ·cm": 48.3, "the same for the perfect crystal, which should give zero, µΩ·cm": 3.2, "states at the Fermi level, per eV and atom": 0.5, "the perfect crystal's states there": 0.43}, "LDA": {"the residual resistivity, in µΩ·cm": 45.1, "the same from each cell alone, µΩ·cm": [43.2, 44.7, 47.4], "the same from η of 0.2 to 0.6 eV, µΩ·cm": 48.6, "the same for the perfect crystal, which should give zero, µΩ·cm": 3.2, "states at the Fermi level, per eV and atom": 0.5, "the perfect crystal's states there": 0.43}}, "the methods' range, as % of their mean": 4, "the resistivity over the number of defects for each 100 of all the sites, µΩ·cm": {"r²SCAN": 14, "PBEsol": 14, "LDA": 14}, "each element's rough share of the states at the Fermi level within the atoms' spheres, in r²SCAN, %": {"Si": 3, "Mo": 97}, "the relaxed cells, in PBEsol": {"density, g/cm³": 8.97, "the perfect crystal's density, g/cm³": 9.2, "swelling over the perfect crystal with as many sites, % by volume (unsure by 0.5 points or more)": -0.2, "the largest principal strain of any cell against the perfect crystal, at equal volumes, % (unsure by up to 2 points)": 0.3, "rms move of the atoms from their sites, Å": 0.04, "shortest and typical distance from an atom of the first element to the nearest of the second, Å": {"Si–Si": [2.52, 3.7], "Si–Mo": [2.35, 2.69], "Mo–Mo": [2.4, 2.42]}}, "the first cell": {"vectors, Å": [[0.002, -9.716, -9.693], [-0.004, -9.719, 9.696], [-14.505, -0.002, 0.005]], "atoms, Å": [["Si", -7.24, -12.14, 2.43], ["Si", -9.68, -14.57, -0.02], ["Si", -7.25, -7.29, -2.42], ["Si", -9.69, -9.72, -4.86], ["Si", -7.23, -7.31, 2.43], ["Si", -9.67, -9.73, 0.01], ["Si", -7.26, -17.0, -2.42], ["Si", -9.67, -9.72, 4.84], ["Si", -7.25, -12.15, 7.27], ["Si", -9.68, -14.58, 4.85], ["Si", -7.26, -12.13, -7.27], ["Si", -9.67, -4.85, 0.0], ["Si", -7.25, -12.15, -2.42], ["Si", -9.69, -14.58, -4.83], ["Si", -7.27, -7.3, -7.27], ["Si", -9.7, -19.41, 0.02], ["Si", -2.43, -12.13, 2.43], ["Si", -4.83, -14.58, -0.01], ["Si", -2.41, -7.29, -2.44], ["Si", -4.83, -9.72, -4.85], ["Si", -2.42, -7.29, 2.42], ["Si", -4.83, -9.72, 0.02], ["Si", -3.63, -9.67, 2.44], ["Si", -2.4, -16.99, -2.42], ["Si", -4.83, -9.72, 4.84], ["Si", -2.41, -2.43, -2.4], ["Si", -4.83, -4.86, -4.84], ["Si", -2.38, -12.11, -7.27], ["Si", -4.83, -4.86, 0.0], ["Si", -2.39, -12.17, -2.43], ["Si", -4.83, -14.58, -4.83], ["Si", -2.4, -7.3, -7.26], ["Si", -4.83, -9.72, -9.68], ["Si", -12.09, -12.15, 2.42], ["Si", -14.49, -14.59, 0.01], ["Si", -12.1, -7.29, -2.44], ["Si", -0.01, -9.71, -4.87], ["Si", -12.09, -7.31, 2.42], ["Si", -0.01, -9.73, 0.0], ["Si", -12.09, -16.98, -2.4], ["Si", -0.02, -9.72, 4.85], ["Si", -12.1, -2.42, -2.39], ["Si", -0.01, -14.53, 4.88], ["Si", -12.08, -2.46, 2.43], ["Si", -14.5, -4.92, -0.04], ["Si", -0.01, -2.74, 1.21], ["Si", -12.08, -12.14, -2.42], ["Si", -0.01, -4.86, 4.82], ["Si", -13.28, -14.45, -2.57], ["Si", -12.12, -7.32, -7.25], ["Si", -14.48, -9.7, -9.63], ["Si", -14.5, -7.04, -6.06], ["Si", -12.05, -15.76, 0.21], ["Si", -13.32, -9.91, -7.15], ["Mo", -9.67, -12.16, 1.22], ["Mo", -9.67, -12.15, 3.64], ["Mo", -7.24, -10.94, 0.0], ["Mo", -7.25, -13.36, 0.0], ["Mo", -6.05, -14.59, 2.42], ["Mo", -8.45, -14.58, 2.43], ["Mo", -9.66, -7.29, -3.62], ["Mo", -9.68, -7.29, -1.21], ["Mo", -7.25, -6.07, -4.85], ["Mo", -7.26, -8.5, -4.85], ["Mo", -6.04, -9.72, -2.42], ["Mo", -8.46, -9.72, -2.43], ["Mo", -9.67, -7.3, 1.21], ["Mo", -9.66, -7.3, 3.63], ["Mo", -7.25, -6.07, 0.0], ["Mo", -7.25, -8.5, 0.0], ["Mo", -5.98, -9.72, 2.43], ["Mo", -8.45, -9.73, 2.42], ["Mo", -9.68, -7.29, 6.04], ["Mo", -9.67, -17.0, -1.22], ["Mo", -7.26, -6.07, 4.85], ["Mo", -7.25, -8.5, 4.85], ["Mo", -6.05, -9.72, 7.28], ["Mo", -8.46, -9.72, 7.28], ["Mo", -9.68, -12.14, 6.06], ["Mo", -9.67, -2.42, -1.21], ["Mo", -7.25, -10.94, 4.85], ["Mo", -7.26, -13.37, 4.85], ["Mo", -6.04, -4.86, -2.42], ["Mo", -8.46, -4.86, -2.42], ["Mo", -9.68, -2.42, 1.2], ["Mo", -9.68, -12.15, -6.05], ["Mo", -7.26, -1.21, 0.01], ["Mo", -7.25, -3.64, 0.01], ["Mo", -6.05, -4.85, 2.43], ["Mo", -8.46, -4.87, 2.43], ["Mo", -9.67, -12.15, -3.63], ["Mo", -9.67, -12.15, -1.21], ["Mo", -7.26, -10.93, -4.84], ["Mo", -7.26, -13.36, -4.85], ["Mo", -6.03, -14.58, -2.42], ["Mo", -8.46, -14.58, -2.43], ["Mo", -9.69, -16.98, 1.21], ["Mo", -9.68, -7.28, -6.04], ["Mo", -7.25, -15.8, 0.0], ["Mo", -7.26, -18.22, 0.0], ["Mo", -6.06, -9.72, -7.27], ["Mo", -8.49, -9.71, -7.27], ["Mo", -4.83, -12.16, 1.21], ["Mo", -4.83, -12.15, 3.65], ["Mo", -2.43, -10.94, 0.0], ["Mo", -2.41, -13.37, 0.0], ["Mo", -1.23, -14.58, 2.44], ["Mo", -3.65, -14.58, 2.43], ["Mo", -4.84, -7.3, -3.63], ["Mo", -4.83, -7.29, -1.22], ["Mo", -2.41, -6.07, -4.86], ["Mo", -2.41, -8.51, -4.84], ["Mo", -1.22, -9.72, -2.44], ["Mo", -3.63, -9.73, -2.42], ["Mo", -4.83, -7.29, 1.21], ["Mo", -4.83, -7.29, 3.65], ["Mo", -2.43, -6.08, -0.01], ["Mo", -2.42, -8.51, -0.01], ["Mo", -1.27, -9.72, 2.43], ["Mo", -4.83, -7.28, 6.07], ["Mo", -4.84, -17.01, -1.2], ["Mo", -2.41, -6.07, 4.86], ["Mo", -2.43, -8.5, 4.85], ["Mo", -1.22, -9.72, 7.3], ["Mo", -3.63, -9.71, 7.28], ["Mo", -4.83, -12.15, 6.07], ["Mo", -4.84, -2.42, -1.2], ["Mo", -2.42, -10.93, 4.87], ["Mo", -2.43, -13.36, 4.86], ["Mo", -1.22, -4.86, -2.42], ["Mo", -3.64, -4.86, -2.42], ["Mo", -4.83, -2.42, 1.21], ["Mo", -4.83, -12.15, -6.06], ["Mo", -2.4, -1.2, 0.01], ["Mo", -2.4, -3.65, 0.02], ["Mo", -1.22, -4.87, 2.41], ["Mo", -3.64, -4.86, 2.42], ["Mo", -4.83, -12.15, -3.64], ["Mo", -4.83, -12.16, -1.22], ["Mo", -2.42, -10.94, -4.85], ["Mo", -2.4, -13.37, -4.86], ["Mo", -1.13, -14.59, -2.4], ["Mo", -3.6, -14.58, -2.42], ["Mo", -4.84, -17.01, 1.22], ["Mo", -4.83, -7.29, -6.05], ["Mo", -2.42, -15.8, 0.02], ["Mo", -2.43, -18.21, 0.02], ["Mo", -1.19, -9.68, -7.26], ["Mo", -3.64, -9.71, -7.27], ["Mo", 0.0, -12.14, 1.23], ["Mo", -0.02, -12.13, 3.65], ["Mo", -12.09, -10.94, 0.01], ["Mo", -12.1, -13.39, -0.01], ["Mo", -10.87, -14.59, 2.41], ["Mo", -13.3, -14.54, 2.46], ["Mo", -14.5, -7.31, -3.7], ["Mo", -14.5, -7.31, -1.24], ["Mo", -12.11, -6.05, -4.85], ["Mo", -12.09, -8.51, -4.83], ["Mo", -10.87, -9.72, -2.42], ["Mo", -13.29, -9.72, -2.43], ["Mo", -0.01, -7.31, 1.2], ["Mo", -0.01, -7.31, 3.63], ["Mo", -12.08, -6.09, 0.0], ["Mo", -12.1, -8.52, -0.01], ["Mo", -10.88, -9.73, 2.42], ["Mo", -13.31, -9.73, 2.43], ["Mo", -14.5, -7.29, 6.06], ["Mo", -0.03, -17.03, -1.21], ["Mo", -12.09, -6.1, 4.84], ["Mo", -12.1, -8.52, 4.85], ["Mo", -10.87, -9.71, 7.27], ["Mo", -13.3, -9.71, 7.29], ["Mo", -14.51, -12.13, 6.11], ["Mo", -14.5, -2.39, -1.13], ["Mo", -12.1, -10.93, 4.86], ["Mo", -12.09, -13.34, 4.86], ["Mo", -10.87, -4.85, -2.42], ["Mo", -13.28, -4.85, -2.42], ["Mo", -14.48, -12.14, -6.14], ["Mo", -12.09, -1.18, 0.0], ["Mo", -12.11, -3.65, 0.02], ["Mo", -10.86, -4.87, 2.41], ["Mo", -13.28, -4.9, 2.42], ["Mo", -14.49, -12.15, -3.64], ["Mo", -14.5, -12.16, -1.21], ["Mo", -12.09, -10.94, -4.85], ["Mo", -12.1, -13.39, -4.82], ["Mo", -10.91, -14.59, -2.41], ["Mo", -0.01, -16.98, 1.27], ["Mo", -12.1, -18.12, -0.02], ["Mo", -10.95, -9.69, -7.28]]}, "run_times": ["relaxations with the learned potential PET-MAD, and not DFT, 4 runs (192 atoms): 28 to 73 s each on 4 vCPUs (AMD EPYC, Intel Xeon).", "PBEsol relaxation, in VASP, 6 runs (192 atoms): 637 to 4,036 s each on 32 vCPUs (AMD EPYC, Intel Xeon).", "r²SCAN single point with optical matrix elements, in VASP, 6 runs (192 atoms): 1,639 to 2,962 s each on 32 vCPUs (AMD EPYC, Intel Xeon).", "PBEsol single point with optical matrix elements, in VASP, 6 runs (192 atoms): 939 to 1,494 s each on 32 vCPUs (AMD EPYC, Intel Xeon).", "LDA single point with optical matrix elements, in VASP, 6 runs (192 atoms): 816 to 1,802 s each on 32 vCPUs (AMD EPYC, Intel Xeon)."]}